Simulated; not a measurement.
{"formula": "Ag3I2Cl", "space_group": "P3m1", "property": "electric field gradients and quadrupole couplings", "method": {"name": "r²SCAN+rVV10", "program": "dft", "known_error": "In our tests on 74 crystals, 83 quadrupole couplings of various elements lay typically 10% from the measured ones, and within 25% four times in five, though small ones can be far off."}, "notes": ["The gradients are for atoms at rest. Vzz is the tensor's principal value of largest size. A coupling is the size of eQVzz/h, for the isotope's tabulated quadrupole moment Q (Stone, IAEA, INDC(NDS)-0833, 2021). A site's number counts its element's sites in the structure's order.", "Spin–orbit coupling is left out, which can move the gradients at and beside I. In our tests it moved some heavy elements' by next to nothing, and Bi's in Bi₂Se₃ by over half.", "The remaining notes are on the crystal's structure and ground state.", "r²SCAN+rVV10 puts Cu's and Ag's filled d levels too high, so such a compound's gap is typically 1 to 2 eV too narrow, and can close.", "With spin–orbit coupling a gap in r²SCAN+rVV10 is usually too narrow, so it needn't be nearer the real one than the gap without."], "caution": "The crystal's structure or ground state is in some doubt; see the notes after the results.", "values": {"sites": {"Ag1": {"Vzz_1e21_V_per_m2": -0.036, "asymmetry": 0.0}, "Ag2": {"Vzz_1e21_V_per_m2": 1.42, "asymmetry": 0.0}, "Ag3": {"Vzz_1e21_V_per_m2": -0.81, "asymmetry": 0.0}, "I1": {"Vzz_1e21_V_per_m2": 5.23, "asymmetry": 0.0, "isotope": "127I", "quadrupole_coupling_size_MHz": 87.1, "highest_NQR_line_MHz": 26.1}, "I2": {"Vzz_1e21_V_per_m2": 4.12, "asymmetry": 0.0, "isotope": "127I", "quadrupole_coupling_size_MHz": 68.5, "highest_NQR_line_MHz": 20.6}, "Cl": {"Vzz_1e21_V_per_m2": -2.56, "asymmetry": 0.0, "Vzz_axis": "along c (towards a neighbouring Ag)", "isotope": "35Cl", "quadrupole_coupling_size_MHz": 5.05, "highest_NQR_line_MHz": 2.53}}}, "structure": {"cell": {"a": 4.496, "c": 10.816}, "sites": [["Ag", "1a", 0, 0, 0], ["Ag", "1b", "1/3", "2/3", 0.3615], ["Ag", "1c", "2/3", "1/3", 0.6462], ["I", "1a", 0, 0, 0.741], ["I", "1b", "1/3", "2/3", 0.0991], ["Cl", "1c", "2/3", "1/3", 0.4083]], "relaxed_in": "r²SCAN+rVV10", "starting_structure": "a calculated one from the Alexandria database"}, "ground_state": {"method": "r²SCAN+rVV10", "program": "dft", "energy_above_hull_meV_per_atom": 59, "magnetic_order": "none"}, "notes_on_the_results": {"notes": ["By Löwdin's projections, Cl's p orbital along the axis of Vzz holds 1.89 electrons, and the two across it 1.86 each on average. These counts move charge from anions to cations, so they compare only between sites with like neighbours, and to about 0.03 electron. In our tests an imbalance of under 0.2 electron followed the gradient poorly.", "The remaining notes are on the crystal's structure and ground state.", "Another structure of this formula, one from Alexandria in space group Imm2, lies 10 meV per atom below the crystal."]}, "run_times": {"this_property": ["r²SCAN+rVV10 single point with electric field gradients (6 atoms, 243 k-points): 35 s on 4 vCPUs (Intel Xeon).", "r²SCAN+rVV10 single point (6 atoms, 243 k-points): 33 s on 4 vCPUs (Intel Xeon).", "Together these used 4.5 vCPU-minutes."]}}